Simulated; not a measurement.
{"formula": "Cu2ZnSiTe2S2", "space_group": "C2", "property": "large polarons", "method": {"name": "r²SCAN, by Fröhlich's model and Feynman's solution of it, from the band masses, the Born charges and the vibrations at Γ", "program": "dft", "known_error": "In our tests on six simple semiconductors and halides, the electrons' coupling lay within 20% of the value that follows from measurements in five (listed by Devreese, arXiv:cond-mat/0004497) and was half of it in CuCl (whose measured phonon we took from memory), and holes, edges of d or f bands and compounds of Pb, Bi or Po weren't tested."}, "notes": ["Spin–orbit coupling is left out. Where an edge is made of the levels of Te, other than s levels, it can change that carrier's mass severalfold, and the other values change with the mass.", "Masses are in electron masses, at the polar phonons' energy from each band edge, and α is the Fröhlich coupling. The model leaves out short-range forces, which can trap a carrier whatever its α.", "Here k is in the reciprocal vectors of the cell that is given.", "The remaining notes are on the crystal's structure and ground state.", "r²SCAN puts Cu's and Ag's filled d levels too high, so such a compound's gap is typically 0.6 to 1.1 eV too narrow, and can close."], "caution": "Some of these results are doubtful; see the notes after them.", "structure": {"cell": {"a": 12.405, "b": 5.602, "c": 5.575, "beta": 115.35}, "sites": [["Cu", "4c", 0.2496, 0, 0.3062], ["Zn", "2a", 0, 0.4745, 0], ["Si", "2b", 0, 0.0402, 0.5], ["Te", "4c", 0.1335, 0.7689, 0.871], ["S", "4c", 0.1192, 0.245, 0.383]], "relaxed_in": "r²SCAN", "starting_structure": "a calculated one from the Open Quantum Materials Database"}, "values": {"electron_frohlich_coupling": 0.208, "electron_polaron_binding_meV": 6.7, "electron_polaron_mass_m_e": 0.19, "hole_frohlich_coupling": 0.487, "hole_polaron_binding_meV": 16, "hole_polaron_mass_m_e": 1.0, "mean_longitudinal_polar_phonon_meV": 32}, "ground_state": {"method": "r²SCAN", "program": "dft", "energy_above_hull_meV_per_atom": 54, "magnetic_order": "none"}, "notes_on_the_results": {"notes": ["ε∞ is 8.79 and ε₀ is 11.1, and 1/ε∞ − 1/ε₀, as a mean over directions, is 0.0235. The longitudinal polar modes that screen most lie between 19 and 58 meV. One mean stands for them only roughly.", "Electrons, at Γ: the conductivity mass is 0.18, and α uses ⟨√m⟩² = 0.17. Summed over the polar modes, α is 0.21, and with a mean phonon of 32 meV the length √(ħ/2mω) is 26.0 Å. The polaron is bound by 6.7 meV, and its mass is 0.19. Another valley at the zone-boundary point k = (0.5, 0.5, −0.5), 0.10 eV further from the gap, is left out.", "Holes, at Γ: the conductivity mass is 0.95, and α uses ⟨√m⟩² = 0.94, over 2 bands. Summed over the polar modes, α is 0.49, and with a mean phonon of 32 meV the length √(ħ/2mω) is 11.2 Å. The polaron is bound by 15.8 meV, and its mass is 1.0. By direction and band, the masses run from about 0.18 to 3.1 or more, so one mass stands for them only roughly. Another valley at the zone-boundary point k = (0.5, 0.5, −0.5), 0.13 eV further from the gap, is left out.", "Each band within 0.12 eV of an edge is calculated out to 0.4 Å⁻¹ from it, and interpolated smoothly between the calculated directions. The conductivity mass is from the carriers' mean squared speed in those bands, by Boltzmann's weights. Their kT is set to two fifths of the phonons' energy, so that a parabolic band's current would be carried at that energy.", "For the coupling and the range of masses, a band is taken as a parabola in each direction, which understates α and the polaron's mass where it flattens further out. Where it doesn't reach the phonons' energy, the parabola is fitted where it comes nearest to that, and is rough. In the coupling, a split-off band counts by its Boltzmann factor at 300 K, or is left out if it's over 0.04 eV away and flat in some direction. A polaron's mass is the conductivity mass times the factor that Feynman's whole solution gives for the ellipsoid that best fits its band.", "With so narrow a calculated gap, ε∞ and a light band's mass can be far off, and the polarons' values with them."]}, "run_times": {"this_property": ["r²SCAN DFPT Γ-point phonons, permittivity and Born charges with their ground state (8 atoms, 128 k-points, further k-points of its own for the field's response): 2.9 min on 4 vCPUs (AMD EPYC 9R45).", "r²SCAN single point with band energies, 7 runs (8 atoms, 48 k-points): from 8 s (bands at 7 k-points) to 28 s (bands at 105 k-points) on 4 vCPUs (AMD EPYC), summing to 96 s.", "Together these used 18 vCPU-minutes."]}}